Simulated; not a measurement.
{"formula": "MoB", "space_group": "I4_1/amd", "property": "shifts of the vibrations at Γ with pressure", "method": {"name": "harmonic modes at Γ, from force constants by perturbation theory in r²SCAN, in cells with 2% less and more volume, with the shape and atoms relaxed", "program": "The DFT code, with our own scripts for the modes and their slopes", "known_error": "In our only test on a metal, Sb, the slope was nearly twice the measured one, while in 14 insulators without moments, half of 62 measured slopes, all under 10 cm⁻¹ per GPa, were met within 0.4."}, "notes": ["A Grüneisen parameter is −d ln ν/d ln V, and a slope is that times the frequency over the bulk modulus, both at zero pressure and 0 K.", "In our tests, two codes' Grüneisen parameters differed by up to 0.15 for lines above 170 cm⁻¹, and mostly by up to 0.4 for those from 90 to 150, and none under 90 was compared. For a line near 90 cm⁻¹ that pressure softens fast, they were −5.9 and −4.4.", "The k-points can move a metal's low modes far: in our tests a denser mesh raised one by half in one metal, and made a large imaginary one real in another."], "caution": "Some of these results are doubtful; see the notes after them.", "structure": {"origin_choice": 2, "cell": {"a": 3.115, "c": 16.962}, "sites": [["Mo", "8e", 0, 0.25, 0.0718], ["B", "8e", 0, 0.25, 0.2196]], "relaxed_in": "r²SCAN", "starting_structure": "a measured one from the Crystallography Open Database"}, "values": {"highest_mode_slope_cm-1_per_GPa": 3.6, "highest_mode_gruneisen_parameter": 1.74, "least_gruneisen_parameter_of_modes_from_50_cm-1": 1.48, "modes": [{"frequency_cm-1": 174, "symmetry": "Eg", "allowed_in": "Raman", "gruneisen_parameter": 1.64, "slope_cm-1_per_GPa": 0.9, "kinetic_energy_and_motion": "Mo 98%"}, {"frequency_cm-1": 229, "symmetry": "Eg", "allowed_in": "Raman", "gruneisen_parameter": 2.07, "slope_cm-1_per_GPa": 1.5, "kinetic_energy_and_motion": "Mo 100%"}, {"frequency_cm-1": 247, "symmetry": "B1g", "allowed_in": "Raman", "gruneisen_parameter": 1.51, "slope_cm-1_per_GPa": 1.1, "kinetic_energy_and_motion": "Mo 100%"}, {"frequency_cm-1": 293, "symmetry": "A1g", "allowed_in": "Raman", "gruneisen_parameter": 1.83, "slope_cm-1_per_GPa": 1.7, "kinetic_energy_and_motion": "Mo 98%"}, {"frequency_cm-1": 510, "symmetry": "A2u", "allowed_in": "infrared", "gruneisen_parameter": 1.65, "slope_cm-1_per_GPa": 2.6, "kinetic_energy_and_motion": "B 90%"}, {"frequency_cm-1": 561, "symmetry": "Eg", "allowed_in": "Raman", "gruneisen_parameter": 1.48, "slope_cm-1_per_GPa": 2.5, "kinetic_energy_and_motion": "B 99%"}, {"frequency_cm-1": 583, "symmetry": "B1g", "allowed_in": "Raman", "gruneisen_parameter": 1.66, "slope_cm-1_per_GPa": 3.0, "kinetic_energy_and_motion": "B 100%; stretches B–B"}, {"frequency_cm-1": 584, "symmetry": "Eu", "allowed_in": "infrared", "gruneisen_parameter": 1.63, "slope_cm-1_per_GPa": 2.9, "kinetic_energy_and_motion": "B 90%"}, {"frequency_cm-1": 587, "symmetry": "A1g", "allowed_in": "Raman", "gruneisen_parameter": 1.73, "slope_cm-1_per_GPa": 3.1, "kinetic_energy_and_motion": "B 98%; stretches B–B"}, {"frequency_cm-1": 670, "symmetry": "Eg", "allowed_in": "Raman", "gruneisen_parameter": 1.74, "slope_cm-1_per_GPa": 3.6, "kinetic_energy_and_motion": "B 98%; stretches B–B"}], "other_modes_as_cm-1_and_gruneisen_parameter": [[164, 1.8], [211, 2.7], [482, 1.67], [506, 1.66]], "bulk_modulus_GPa": 325, "percent_change_of_axes_for_1_percent_of_volume": {"a": 0.33, "c": 0.34}}, "measured": ["Measured: bulk modulus 311 GPa (powder, angle-dispersive X-ray diffraction in a diamond anvil cell)."], "ground_state": {"method": "r²SCAN", "program": "dft", "energy_above_hull_meV_per_atom": 0, "magnetic_order": "none"}, "notes_on_the_results": {"notes": ["If it's really a metal, free electrons largely hide the infrared lines.", "A separate calculation of its harmonic spectrum, by frozen waves, found no imaginary mode at its own wavevectors."]}, "run_times": {"this_property": ["r²SCAN relaxation in a fixed cell, 5 runs (8 atoms, 1,024 k-points): from 6 s (1 step) to 21 s (5 steps) on 16 vCPUs, summing to 69 s.", "r²SCAN DFPT Γ-point phonons with their ground state, 3 runs (8 atoms, 1,024 k-points): 4.4 to 8.3 min each on 16 vCPUs (AMD EPYC), summing to 17 min.", "Together these used 5.0 vCPU-hours."]}}